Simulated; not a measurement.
{"formula": "CsNaPb2Cl6", "space_group": "R3", "property": "band gap", "method": {"name": "HSE06, without phonons or spin–orbit coupling, but for the values that name the coupling", "program": "dft", "known_error": "In our tests on 56 compounds of Tl, Pb or Bi, HSE06 without spin–orbit coupling missed the measured gap by 0.5 eV on average, and was usually too wide."}, "notes": ["HSE06's band edges were sought on its k-mesh, at points where the ground state's bands lie at or near their edges, and where its own levels pointed to a narrower gap. So a place that symmetry doesn't fix is usually taken from those bands, and is only rough.", "The change that spin–orbit coupling makes to the gap is from HSE06 made self-consistent with it.", "If this is a halide perovskite, its gap with the coupling is far too narrow: in our tests by 0.5 eV with germanium, and in static cubic cells by 1.1 to 2.1 with tin and 1.5 with lead.", "Coordinates of k are in the reciprocal axes of the conventional cell."], "structure": {"cell": {"a": 7.516, "c": 19.643}, "sites": [["Cs", "3a", 0, 0, 0], ["Na", "3a", 0, 0, 0.4619], ["Pb", "3a", 0, 0, 0.2597], ["Pb", "3a", 0, 0, 0.7744], ["Cl", "9b", 0.0109, 0.348, 0.5238], ["Cl", "9b", 0.0197, 0.5686, 0.0269]], "relaxed_in": "r²SCAN+rVV10", "starting_structure": "a calculated one from the Alexandria database"}, "values": {"band_gap_eV": 3.83, "gap_type": "indirect", "valence_top_at": "Γ", "conduction_bottom_at": "near k = (0.14, −0.1, 0.42)", "least_direct_gap_eV": 3.88, "least_direct_gap_at": "Γ", "band_gap_with_spin_orbit_eV": 2.7, "least_direct_gap_with_spin_orbit_eV": 2.8}, "ground_state": {"method": "r²SCAN+rVV10", "program": "dft", "energy_above_hull_meV_per_atom": 69, "band_gap_eV": 3.39, "band_gap_with_spin_orbit_eV": 2.28, "magnetic_order": "none"}, "notes_on_the_results": {"notes": ["At their nearest, the two edges' k-points lie 0.18 Å⁻¹ apart."]}, "run_times": {"this_property": ["HSE06 single point with band energies, 2 runs (10 atoms, 16 k-points): 9 s (bands at 1 k-point) and 18 s (bands at 2 k-points) on 16 vCPUs (Intel Xeon).", "HSE06+SOC single point with band energies (10 atoms, 16 k-points, bands at 2 k-points): 4.2 min on 16 vCPUs (Intel Xeon).", "Together these used 75 vCPU-minutes."]}}